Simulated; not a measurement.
{"formula": "Au3Sn2", "space_group": "Fdd2", "property": "Mössbauer parameters", "of": {"nucleus": "197Au"}, "method": {"name": "r²SCAN", "program": "dft", "known_error": "Those of linear gold(I) were 11 to 38% too small, and those of square-planar gold(III) up to 1.9 mm/s off, most of all where the measured one is near zero."}, "notes": ["Spin–orbit coupling is left out, which can move the gradients at and beside Au and Sn. In our tests it moved some heavy elements' by next to nothing, and Bi's in Bi₂Se₃ by over half.", "Where the asymmetry is near 1, the signs and Vzz's axis say little.", "The line was fitted to shifts from −1.47 to +2.45 mm/s, so one outside that range may be further off."], "structure": {"cell": {"a": 8.602, "b": 14.182, "c": 6.933}, "sites": [["Au", "8a", 0, 0, 0], ["Au", "16b", 0.0247, 0.1005, 0.3868], ["Sn", "16b", 0.0625, 0.2079, 0.9268]], "relaxed_in": "r²SCAN", "starting_structure": "a calculated one from the Alexandria database"}, "values": {"sites": {"Au1": {"isomer_shift_mm_per_s": null, "quadrupole_splitting_mm_per_s": 0.9, "Vzz_1e21_V_per_m2": 7.93, "asymmetry": 0.66, "Vzz_axis": "at 79° to its shortest bond (to Sn)"}, "Au2": {"isomer_shift_mm_per_s": null, "quadrupole_splitting_mm_per_s": -1.05, "Vzz_1e21_V_per_m2": -8.66, "asymmetry": 0.96, "Vzz_axis": "towards a neighbouring Au"}}}, "ground_state": {"method": "r²SCAN", "program": "dft", "energy_above_hull_meV_per_atom": 60, "magnetic_order": "none"}, "notes_on_the_results": {"notes": ["The parameters are for atoms at rest. Velocities are for the γ ray of 77.3 keV. The splitting has the sign of eQVzz, for the ground level's tabulated quadrupole moment Q of +547 mb (Stone, IAEA, INDC(NDS)-0833, 2021). A site's number counts its element's sites in the structure's order.", "At Au1 the isomer shift comes out as +2.63 mm/s.", "At Au2 the isomer shift comes out as +2.06 mm/s.", "By Löwdin's projections in the DFT code, Au1's d orbitals hold 9.65 electrons, and dxy + dx²−y² − (dxz + dyz)/2 − dz² is −0.01, with z along the axis of Vzz; Au2's d orbitals hold 9.69 electrons, and dxy + dx²−y² − (dxz + dyz)/2 − dz² is −0.03, with z along the axis of Vzz. These counts move charge from anions to cations, so they compare only between sites with like neighbours, and to about 0.03 electron. A positive imbalance makes Vzz more positive, but uneven p orbitals, which aren't counted, often outweigh it.", "The isomer shift is against a source in Pt, from the density at the nucleus by a straight line that is fitted to the measured shifts of 12 sites. It misses those by nearly a fifth of their range, so the shift isn't given as a value."]}, "run_times": {"this_property": ["r²SCAN single point with electric field gradients (10 atoms, 2,025 k-points): 76 s on 16 vCPUs (Intel Xeon).", "r²SCAN single point with electric field gradients on a coarser k-mesh as a check (10 atoms, 972 k-points): 86 s on 4 vCPUs (Intel Xeon).", "r²SCAN single point (10 atoms, 432 k-points): 77 s on 4 vCPUs (Intel Xeon).", "Together these used 31 vCPU-minutes."]}}